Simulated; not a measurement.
{"formula": "InAs", "space_group": "F-43m", "property": "point defect", "of": {"defect": "Pb on In's site"}, "method": {"name": "DD-RSH-CAM supercell at one k-point, with the atoms relaxed from where r²SCAN+rVV10 left them after a search in PBEsol, and corrected for its size, with r²SCAN+rVV10's changes of energy in a larger supercell of 128 atoms", "program": "VASP 6.6.1, with our DFT code for the band gap and the permittivities, and pydefect 0.10.1 for the correction", "known_error": "This sort of defect wasn't checked systematically, but donors' levels deeper than 0.1 eV were 0.4 eV from measured ones on average, and anion vacancies' 0.2 eV; those tests had no larger supercell and no relaxation in the hybrid. This method failed a later check on impurities in Ge, which was that check's only host with a gap under 1 eV. It missed 3 of 7 measured levels, and we allowed at most a fifth. With each missed one put at a band edge, it was off by 30% of the gap on average, and a guess of mid-gap by 38%. That leaves out 23 more, which it hadn't settled or hadn't been run for."}, "notes": ["Those differ slightly, which adds to the error of any difference between the runs, and can by itself fail a check.", "Charges from +1 to −1 were calculated, in a supercell of 54 atoms whose images lie 12.9 Å apart. There, at one mean-value k-point, away from Γ, VASP relaxed eleven defect structures with PBEsol, and then, with r²SCAN+rVV10, the best at each charge that the defect held. A relaxation stops, often at its first step in the second functional, once it is predicted to gain under 4 meV more in the first or 8 meV in the second, and that gain is counted. One that runs out of steps may have up to 50 meV left. The size correction (after Kumagai and Oba) uses a static permittivity of 14.9, from our DFT code's perturbation theory with r²SCAN. That functional gives this crystal a direct gap of only 0.15 eV, so the permittivity is a rough one, from a coarse k-mesh that avoids the points of high symmetry.", "Spin–orbit coupling is left out, and could move a level in the 6p shell of Pb by half an eV or more, though hardly one in its 6s shell.", "A shallow level's depth isn't the hybrid's own, since the model takes its mass and permittivity from the study in r²SCAN."], "caution": "Some of these results are doubtful; see the notes after them.", "structure": {"cell": {"a": 6.082}, "sites": [["In", "4a", 0, 0, 0], ["As", "4c", 0.25, 0.25, 0.25]], "relaxed_in": "r²SCAN+rVV10", "starting_structure": "a measured one from the Crystallography Open Database"}, "values": {"host_band_gap_eV": 0.47, "stable_charges": [1, 0], "transition_levels": [{"charges": "+1/0", "above_valence_band_eV": 0.47, "below_conduction_band_eV": 0.0, "kind": "shallow donor"}]}, "ground_state": {"method": "r²SCAN+rVV10", "program": "our DFT code", "energy_above_hull_meV_per_atom": 0, "magnetic_order": "none"}, "notes_on_the_results": {"notes": ["VASP then relaxed the perfect cell and three of the defect's structures in DD-RSH-CAM, on the same lattice but without dispersion forces. The perfect cell's atoms hardly moved. The valence-band top is the perfect cell's highest level, moved by r²SCAN's step from its k-point to the true top, and the gap of 0.5 eV is DD-RSH-CAM's by our DFT code. DD-RSH-CAM's share of exact exchange falls from 100% at short range to 7% at long range, which is the inverse of the crystal's electronic permittivity, and is half way between at 0.4 Å.", "With r²SCAN+rVV10, VASP also relaxed the states that are stable or nearly so in a larger supercell, of 128 atoms whose images lie 17.2 Å apart, and corrected them likewise. That changed their energies by 0.00 eV at +1. DD-RSH-CAM wasn't run in that cell, and its energies at those charges are given the same changes.", "As the Fermi level rises through the gap, the defect's charge goes from +1 to 0. (+1/0) is shallow: no deeper state of its electron was found, and a hydrogen-like model with a calculated band mass of 0.046 free-electron masses binds it by under 0.01 eV. No negative state was found to be stable in the gap.", "Counting from the valence-band top, the study from r²SCAN+rVV10's energies, in HSE06's gap of 0.4 eV, has (+1/0) shallow, under 0.01 eV from the conduction-band bottom by a hydrogen-like model.", "At a charge of +1, it has 4 As at 2.71 Å, where In had 4 As at 2.63 Å.", "The defect's own relaxation in DD-RSH-CAM gained 0.00 eV at +1, 0.00 eV at 0 and 0.01 eV at −1.", "With so narrow a gap in r²SCAN the bands are far from parabolic, so the band mass is rough, and so is a shallow level's depth. Only the nearest neighbours are listed, so longer bonds may be left out.", "The functionals r²SCAN+rVV10, HSE06 and DD-RSH-CAM agree that this defect can turn positive (a donor level), and that it is stable at a charge of +1 and 0. A level counts here however deep it is, and needn't dope the crystal. The one level that can be compared is (+1/0): r²SCAN+rVV10, HSE06 and DD-RSH-CAM make it shallow by the same hydrogen-like model, and differ by 2% of the gap. These results aren't independent: each hybrid starts from r²SCAN+rVV10's structures and spins and tries no other charge, and r²SCAN+rVV10 takes HSE06's band edges.", "Across a series of dopants on In's site in this crystal, r²SCAN+rVV10 and HSE06 only partly agree on the trend of the levels that both give as values. Among 14 dopants, 27 pairs of those levels have the same charges and lie at least 5% of the gap apart in some functional, and both put 20 of these pairs in the same order. That leaves out any level that one of them doesn't settle, on which they may agree less. On whether a dopant can turn positive, negative, both or neither anywhere in the gap, they agree for 20 of the 21 whose stable charges both give. DD-RSH-CAM has too few of those levels to be compared.", "The remaining notes are on the crystal's structure and ground state.", "In r²SCAN+rVV10, a gap as narrow as this crystal's is often half the real one, or less."]}, "run_times": {"this_property": ["Our DFT code, r²SCAN DFPT permittivity and Born charges with their ground state (2 atoms, 9×9×9 k-mesh, 14×14×14 k-mesh for the density and further k-points of its own for the field's response): 18 s on 4 vCPUs (Intel Xeon).", "Our DFT code, RPA@r²SCAN dielectric matrix at one q-point with its ground state (2 atoms, 2×2×2 k-mesh, 505 empty bands, 150 eV screening cutoff): 3 s on 4 vCPUs (Intel Xeon).", "Our DFT code, DD-RSH-CAM single point (2 atoms, 7×7×7 k-mesh): 9 s on 16 vCPUs (Intel Xeon).", "Our DFT code, DD-RSH-CAM's screened stand-in single point with band energies, 2 runs (2 atoms, 7×7×7 k-mesh): 13 s (bands at 1 k-point) and 17 s (bands at 2 k-points) on 16 vCPUs (Intel Xeon).", "Our DFT code, r²SCAN single point, 2 runs (2 atoms): 2 s (6×6×6 k-mesh) and 6 s (9×9×9 k-mesh) on 4 vCPUs (AMD EPYC 9R45).", "Our DFT code, r²SCAN single point with band energies, 4 runs (2 atoms, 7×7×7 k-mesh): from 3 s (bands at 2 k-points) to 5 s (bands at 4 k-points) on 4 vCPUs, summing to 16 s.", "Our DFT code, HSE06 single point with band energies, 2 runs (2 atoms, 7×7×7 k-mesh): 5 s (bands at 1 k-point) and 17 s (bands at 2 k-points) on 16 vCPUs (AMD EPYC).", "Our DFT code, r²SCAN DFPT permittivity and Born charges with their ground state (2 atoms, 5×5×5 k-mesh): 16 s on 4 vCPUs (Intel Xeon Platinum 8488C).", "Our DFT code, r²SCAN DFPT Γ-point phonons with their ground state (2 atoms, 5×5×5 k-mesh): 31 s on 4 vCPUs (Intel Xeon Platinum 8259CL).", "pydefect, finite-size charge corrections, 19 runs: 1 to 3 s each on 4 vCPUs (AMD EPYC), summing to 46 s.", "Its runs, timed or not, include those on the perfect crystal, and the semilocal search for the defect's structures."]}}